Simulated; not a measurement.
{"formula": "Cs6PtCl2", "space_group": "Pnnm", "property": "relaxed structure and formation energy", "method": {"name": "r²SCAN+rVV10", "program": "our DFT code"}, "notes": ["A learned potential took the relaxation's first steps, and DFT finished it. No distortion of lower symmetry was looked for, except any that an order of spins or orbitals brings, so the crystal may be unstable against one.", "The values with spin–orbit coupling rest on a further run, with no atom moved. All the others leave it out. In our tests on six compounds, our DFT code and VASP differed by 0.01 eV per atom on average in the coupling's effect on the formation energy.", "The hull is built from a list of measured and predicted phases of these elements, in the same method. Most of those were relaxed by a learned potential and then loosely by DFT, which in a few left the potential's cell as it was.", "In our tests the cohesive energies of 22 transition metals missed by 0.4 eV per atom on average, and a compound carries its elements' errors in proportion.", "A label such as Cs1 counts that element's sites, in the structure's order.", "The formation energy is relative to bcc Cs, fcc Pt and Cl₂ molecules.", "Our list of phases has no other structure of this formula, so none was compared."], "caution": "Some of these results are doubtful; see the notes after them.", "values": {"formation_energy_eV_per_atom": -0.995, "energy_above_hull_meV_per_atom": 86, "cohesive_energy_eV_per_atom": 2.49, "band_gap_eV": 0.0, "states_at_fermi_level_per_eV_per_atom": 0.14, "unenhanced_sommerfeld_coefficient_mJ_per_K2_per_mol_of_atoms": 0.32, "density_g_per_cm3": 3.37, "volume_Å3_per_atom": 58.17, "magnetic_order": "none", "formation_energy_with_spin_orbit_eV_per_atom": -0.973, "band_gap_with_spin_orbit_eV": 0.0, "states_at_fermi_level_with_spin_orbit_per_eV_per_atom": 0.14, "dimensions_of_bonding": 3, "is_polar": false, "nearest_neighbours_Å": {"Cs–Pt": 3.33, "Cs–Cl": 3.47}, "neighbours": {"Cs1": "1 Pt at 3.33 Å and 2 Cl at 3.47 Å", "Cs2": "1 Pt at 3.35 Å and 2 Cl at 3.47 and 3.48 Å", "Pt": "6 Cs (2 at 3.33 and 4 at 3.35 Å) [octahedron, angles 86 to 94°]", "Cl": "6 Cs (4 at 3.47 and 2 at 3.48 Å) [ClCs₆ octahedron, angles 82 to 106°]"}, "lowest_mixture_of_other_formulas": [{"formula": "CsCl", "space_group": "Pm-3m", "share_of_atoms": 0.444, "formation_energy_eV_per_atom": -2.341, "structure_is_from": "the Materials Project"}, {"formula": "Cs", "share_of_atoms": 0.352}, {"formula": "Cs5Pt6", "space_group": "P1", "share_of_atoms": 0.204, "formation_energy_eV_per_atom": -0.195, "structure_is_from": "our own calculations"}], "energy_above_that_mixture_meV_per_atom": 86}, "structure": {"cell": {"a": 8.645, "b": 8.595, "c": 14.091}, "sites": [["Cs", "4g", 0.2019, 0.3303, 0], ["Cs", "8h", 0.2233, 0.8335, 0.1658], ["Pt", "2a", 0, 0, 0], ["Cl", "4f", 0, 0.5, 0.1862]], "relaxed_in": "r²SCAN+rVV10", "before_relaxation": {"source": "a calculated one from the Alexandria database", "space_group": "Pnnm", "cell": {"a": 8.663, "b": 8.818, "c": 14.652}, "sites": [["Cs", "4g", 0.2034, 0.3276, 0], ["Cs", "8h", 0.2258, 0.8344, 0.1634], ["Pt", "2a", 0, 0, 0], ["Cl", "4f", 0, 0.5, 0.1838]]}}, "notes_on_the_results": {"notes": ["The states at the Fermi level are averaged over about 0.1 eV. Its bands overlap so little that this average may be what gives it most of them, so they and the Sommerfeld coefficient are only rough.", "No moments survive from a start with parallel spins.", "It has no gap, as the valence and conduction bands overlap, by at least 0.05 eV.", "With spin–orbit coupling it has no gap, as the valence and conduction bands overlap by at least 0.02 eV. Without it there is none, as they overlap by at least 0.05 eV. The two overlaps come from different k-points, so a change in them needn't all be the coupling's.", "Its bands, in r²SCAN+rVV10, touch or overlap only slightly, and that functional can close a real gap."], "on_the_method": {"known_error": "On compounds with a large volume per atom in our tests, it missed measured formation enthalpies by 0.06 eV per atom and volumes by 1.7% on average. Its competing phases and elements may have used any of our builds. Put on one zero, their energies agreed within 0.13 meV per atom in nine of ten, but about one magnetic run in fifty ended in another state."}}, "run_times": {"relaxation_and_ground_state": ["The learned potential PET-MAD, first guess at the structure, which DFT may not use (18 atoms): 27 s on 4 vCPUs (Intel Xeon).", "Our DFT code, r²SCAN+rVV10 single point (18 atoms, 12 k-points, spin-polarised): 1.8 min on 4 vCPUs (Intel Xeon).", "Our DFT code, r²SCAN+rVV10 single point, 3 runs (18 atoms): from 9 s (36 k-points, light settings) to 48 s (36 k-points, spin-polarised, light settings) on 16 vCPUs (Intel Xeon), summing to 76 s.", "Our DFT code, r²SCAN+rVV10 relaxation, 2 runs (18 atoms): 24 s (18 k-points, 7 steps) and 36 s (90 k-points, 2 steps) on 16 vCPUs (Intel Xeon).", "Our DFT code, r²SCAN+rVV10 single point with band energies, 3 runs (18 atoms, 48 k-points): from 19 s (bands at 24 k-points) to 45 s (bands at 70 k-points) on 16 vCPUs (Intel Xeon), summing to 98 s.", "Our DFT code, r²SCAN+rVV10 single point with density of states (18 atoms, 18 k-points, 144-point k-mesh for the density of states): 36 s on 16 vCPUs (Intel Xeon).", "Our DFT code, r²SCAN+rVV10+SOC single point with density of states (18 atoms, 18 k-points, 144-point k-mesh for the density of states): 15 min on 16 vCPUs (Intel Xeon).", "Our DFT code, r²SCAN+rVV10+SOC single point with band energies (18 atoms, 18 k-points, bands at 12 k-points): 37 s on 16 vCPUs (Intel Xeon).", "Together these used 5.5 vCPU-hours."]}}